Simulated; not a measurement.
{"formula": "Gd2HfO5", "space_group": "C2/c", "property": "magnetic ground state among collinear orders", "method": {"name": "r²SCAN", "program": "dft", "known_error": "On compounds whose moments are Gd's in our tests, it told rightly whether a magnet has a net moment or is an antiferromagnet in 74 of 88, and gave a net moment to 14 of the 68 antiferromagnets. Its competing phases and elements may have used one too. Put on one zero, their energies agreed within 0.13 meV per atom in nine of ten, but about one magnetic run in fifty ended in another state."}, "notes": ["The moments are spins alone, and a site's is that within a sphere whose radius is about 0.4 of its atom's shortest bond.", "The values with spin–orbit coupling rest on a further run, with no atom moved and the spins started along c. All the others leave it out.", "The gap in r²SCAN is typically 20 to 30% too narrow, by our tests."], "caution": "Some of these results are doubtful; see the notes after them.", "structure": {"cell": {"a": 12.011, "b": 5.507, "c": 7.67, "beta": 113.87}, "sites": [["Gd", "8f", 0.1426, 0.4878, 0.2624], ["Hf", "4a", 0, 0, 0], ["O", "4e", 0, 0.1704, 0.25], ["O", "8f", 0.0761, 0.3221, 0.9624], ["O", "8f", 0.1711, 0.1599, 0.6421]], "relaxed_in": "r²SCAN", "starting_structure": "a calculated one from the Alexandria database"}, "values": {"magnetic_order": "antiferromagnetic", "kind_of_order_is_decided_in_this_method": true, "net_moment_μB_per_formula_unit": 0.0, "site_moments_μB": {"Gd": [6.82, -6.82]}, "with_spin_orbit": {"sizes_of_spin_moments_μB": {"Gd": 6.79}}, "without_it_on_the_same_k_points": {"sizes_of_spin_moments_μB": {"Gd": 6.82}}, "list_of_orders": [{"order": "the ground state's order (spins opposed in all of the Gd–Gd pairs at 3.35 Å, all at 3.83 Å and none at 4.10 Å)", "energy_meV_per_magnetic_atom": -1.9}, {"order": "spins opposed in all of the Gd–Gd pairs at 3.35 Å, half at 3.83 Å and all at 4.10 Å", "energy_meV_per_magnetic_atom": -1.6}, {"order": "spins opposed in none of the Gd–Gd pairs at 3.35 Å, all at 3.83 Å and all at 4.10 Å", "energy_meV_per_magnetic_atom": -1.4}, {"order": "spins opposed in all of the Gd–Gd pairs at 3.35 Å, half at 3.83 Å and none at 4.10 Å", "energy_meV_per_magnetic_atom": -1.3}, {"order": "parallel spins", "energy_meV_per_magnetic_atom": 0}]}, "ground_state": {"method": "r²SCAN", "program": "dft", "energy_above_hull_meV_per_atom": 60}, "notes_on_the_results": {"notes": ["By their coarse meshes of k-points, the list's energies can be several meV off.", "Another structure of this formula, one from the Materials Project in space group Pnma, lies 11 meV per atom below the crystal.", "Spins are opposed in all of the Gd–Gd pairs at 3.35 Å and in all at 3.83 Å. The spins form (1 1 −1) layers 0.9 to 1.2 Å apart, two up and two down.", "This is the lowest state found from ten collinear starts. The list's distances and energies, per Gd, are from rougher runs with fewer k-points, on the structure relaxed from parallel spins. With the full k-points, and relaxed only where that promised a gain, this state lies 1.9 meV per Gd below parallel spins. Relaxing this order promised next to no gain, so its structure is the one to which the parallel start relaxed. The list leaves out further states, from −1.1 up."]}}